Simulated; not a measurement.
{"formula": "HgIn", "space_group": "R-3m", "property": "surface energy and work function", "of": {"face": "(0 1 -1 2)", "termination": "HgIn, with HgIn at 2.88 Å beneath it as cut"}, "method": {"name": "r²SCAN on a slab", "program": "dft", "known_error": "In our r²SCAN tests, work functions were 0.2 eV too low on average and up to 0.7 (37 faces of 16 crystals), and five elements' mean surface energies within 21% of measurement; compounds' are untested."}, "notes": ["The surface stress is rough: in our test on one face of a metal, it went from 0.8 to 1.9 N/m with the mesh and the thickness.", "The cut breaks 11.2 Hg–In (3.04 Å) and 11.2 In–In (3.71 Å) bonds per nm², for the two new faces together.", "The slab is bare and stoichiometric. A learned potential (PET-OMat) chose its cut and starting positions, from which r²SCAN relaxed it. A reconstruction may have been missed, and no other thickness was tried.", "The values leave out spin–orbit coupling."], "caution": "Some of these results are doubtful; see the notes after them.", "structure": {"cell": {"a": 3.714, "c": 12.943}, "sites": [["Hg", "3a", 0, 0, 0], ["In", "3b", 0, 0, 0.5]], "relaxed_in": "r²SCAN", "starting_structure": "a measured one from the Crystallography Open Database", "slab": {"atoms": 12, "thickness_A": 17.3, "surface_cell": {"a": 3.71, "b": 4.82, "gamma": 90.0}}}, "values": {"surface_energy_J_per_m2": 0.33, "work_function_eV": 4.03, "tensile_surface_stress_averaged_over_directions_N_per_m": 0.8, "outer_atoms_move_out_from_slab_middle_A": {"Hg": 0.09, "In": -0.1}}, "ground_state": {"method": "r²SCAN", "program": "dft", "energy_above_hull_meV_per_atom": 0, "magnetic_order": "none"}, "notes_on_the_results": {"notes": ["The atoms of so soft a crystal can stay where the learned potential left them, with forces under the limit, so the outer atoms' moves are unsure.", "The remaining notes are on the crystal's structure and ground state.", "Its volume ends 6% larger than in the measured structure from which it began, which is beyond the usual error."]}, "run_times": {"this_property": ["The learned potential PET-OMat, first guess at the structure, which DFT may not use (2 atoms): 8 s on 4 vCPUs (AMD EPYC).", "The learned potential PET-OMat, screening and relaxations of candidate slabs, 3 runs (at most 112 atoms): from 24 s (1 face) to 2.7 min (12 faces) on 16 vCPUs (AMD EPYC), summing to 3.6 min.", "r²SCAN relaxation in a fixed cell, 4 runs (cell with vacuum): from 13 s (10 atoms, 100 k-points, 4 steps) to 33 s (16 atoms, 60 k-points, 11 steps) on 16 vCPUs (AMD EPYC), summing to 99 s.", "r²SCAN relaxation in a fixed cell (8 atoms, 100 k-points, cell with vacuum, 4 steps): 34 s on 4 vCPUs (Intel Xeon).", "r²SCAN single point, 5 runs: from 14 s (10 atoms, 225 k-points, cell with vacuum) to 22 s (20 atoms, 105 k-points, cell with vacuum) on 16 vCPUs (AMD EPYC), summing to 86 s.", "r²SCAN single point, 5 runs: from 36 s (8 atoms, 225 k-points, cell with vacuum) to 1.7 min (4 atoms, 2,205 k-points) on 4 vCPUs (Intel Xeon), summing to 5.5 min.", "Together these used 2.2 vCPU-hours.", "These runs were for 5 cuts of its faces together."]}}